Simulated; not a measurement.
{"formula": "Bi2O3", "space_group": "P2_1/c", "property": "an insulator's band gap by Slater's half-occupation idea, a semilocal stand-in for GW", "method": {"name": "the DFT-1/2 method, starting from the crystal as relaxed in r²SCAN", "program": "VASP 6.6.1; Quantum ESPRESSO 7.5 for the free atoms' tabulated potentials", "run_in": "PBEsol-1/2", "in_general": "Ferreira, Marques and Teles's method (2008) adds to PBEsol the change in an atom's potential on losing half an electron, cut off to give the widest gap. It is self-consistent, without spin–orbit coupling. Against Tran and Blaha's measured gaps (2017), ours average 0.3 eV too wide for 32 semiconductors (at worst 1.0), and too narrow for five wide-gap oxides (0.5), seven wide-gap halides (1.0), and copper(I) oxide and halides (0.9). Quantum ESPRESSO's atomic code gives that change in the potential, and VASP the levels. Our own scripts trim the change, add it to the PAW data, choose the shells and radii, and find the band edges.", "caveats": ["Its base functional and its rule for d shells were kept here partly because the alternatives overshot measured gaps further, and this crystal may have been among those compared."]}, "structure": {"cell": {"a": 5.87, "b": 8.222, "c": 7.514, "beta": 112.94}, "sites": [["Bi", "4e", 0.0239, 0.1821, 0.3623], ["Bi", "4e", 0.4589, 0.5419, 0.723], ["O", "4e", 0.232, 0.5288, 0.9911], ["O", "4e", 0.2652, 0.5478, 0.3731], ["O", "4e", 0.277, 0.1963, 0.2084]], "relaxed_in": "r²SCAN", "starting_structure": "a measured one from the Crystallography Open Database"}, "values": {"band_gap_in_PBEsol-1/2_in_eV": 3.79, "excess_of_the_least_direct_gap_over_the_band_gap_in_PBEsol-1/2_in_eV": 0.28}, "notes_on_the_results": {"notes": ["Band gap in PBEsol-1/2, by VASP, on the structure that r²SCAN gave: 3.79 eV, indirect, from a point near k = (0.14, 0, −0.5) to Γ. The least direct gap is 4.07 eV, at a point near k = (0.36, 0.04, 0.13). Here k is in the reciprocal axes of the conventional cell.", "In plain PBEsol, the valence top's projection on the atoms' orbitals is 69% O p and 21% Bi s. Bi 6s held at least a quarter of the top at a later stage, once another shell had been corrected. Half an electron was taken from each of O 2p and Bi 6s.", "The radii were scanned on a coarser k-mesh, where plain PBEsol gives a gap of 2.31 eV. Each shell was scanned with the other kept shells corrected. With O 2p's potential cut off at 1.25, 1.46 and 1.71 Å, the gap is 3.65, 3.79 and 3.64 eV, against 2.36 without it, so 1.46 Å was taken. With Bi 6s's potential cut off at 0.97, 1.14 and 1.33 Å, the gap is 3.77, 3.79 and 3.77 eV, against 3.66 without it, so 1.13 Å was taken, at the peak of a curve through those.", "With the correction, the projection is 65% O p and 27% Bi s at the valence top, and 52% Bi p, 18% O p and 15% Bi s at the conduction bottom. Spin–orbit coupling, which is left out, would lower a bottom of Bi p and narrow the gap.", "Band gap in r²SCAN itself, by our DFT code in the ground state: 2.76 eV, indirect, from a point near k = (0.14, 0, −0.52) to Γ."]}, "run_times": {"this_calculation": ["VASP, PBEsol-1/2 ground state and band-edge search, with the coarser runs that choose the correction (20 atoms, 36 k-points): 18 min on 16 vCPUs (Intel Xeon)."]}}